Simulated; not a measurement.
{"formula": "Sc4N", "space_group": "C2/c", "property": "plasma frequency and Fermi velocity", "method": {"name": "r²SCAN", "program": "The DFT code and BoltzTraP2 26.3.1", "known_error": "In our tests on 28 metals, its plasma frequencies missed the measured ones by 13% in the median and were mostly too high, most of all in the magnets Fe and FeSn, at 1.7 and 2.6 times the measured."}, "notes": ["BoltzTraP2 interpolated the bands from 13531 irreducible k-points. The sums over the Fermi surface are at 300 K, without spin–orbit coupling, averaged over magnetic domains. The plasma frequency is Drude's, unscreened. All electrons are taken to have one mean free path λ, which isn't calculated. Correlations that make electrons heavier are left out.", "These are the figures of the magnetic order that is given, and can change much with that order."], "caution": "The crystal's structure or ground state is in some doubt; see the notes after the results.", "structure": {"cell": {"a": 6.4, "b": 12.901, "c": 5.718, "beta": 122.88}, "sites": [["Sc", "8f", 0.2287, 0.0585, 0.2159], ["Sc", "8f", 0.241, 0.1824, 0.7432], ["N", "4e", 0, 0.936, 0.25]], "relaxed_in": "r²SCAN", "starting_structure": "a calculated one from the Alexandria database"}, "values": {"plasma_frequency_eV": 1.29, "rms_fermi_velocity_1e5_m_per_s": 1.23, "resistivity_times_mean_free_path_1e-16_ohm_m2": 39.9, "lowest_plasma_frequency_eV": 1.14, "highest_plasma_frequency_eV": 1.54, "resistivity_times_mean_free_path_along_best_axis_1e-16_ohm_m2": 29.3, "resistivity_times_mean_free_path_along_worst_axis_1e-16_ohm_m2": 49.8}, "ground_state": {"method": "r²SCAN", "program": "dft", "energy_above_hull_meV_per_atom": 99, "magnetic_order": "antiferromagnetic"}, "notes_on_the_results": {"notes": ["The plasma frequency is 1.54 eV at 10° from c and 1.14 across that direction, with a root mean square of 1.29. On their own k-mesh, these sums have 0.82 states per eV and atom at the Fermi level.", "The resistivity times λ is 29.3 × 10⁻¹⁶ Ω m² at 12° from c, 47.8 along b and 49.8 at 12° from the normal to the bc plane, with a harmonic mean of 39.9.", "The remaining notes are on the crystal's structure and ground state.", "DFT often gives a metal weak moments that the real one lacks, so this one's may not be real.", "In its magnetic order, a distortion strains the crystal by up to 0.6% and shifts atoms by up to 0.01 Å, which is averaged out in the structure that is given."]}, "run_times": {"this_property": ["r²SCAN single point with band energies, 45 runs (20 atoms, 252 k-points, spin-polarised): from 97 s (bands at 100 k-points) to 5.2 min (bands at 615 k-points) on 16 vCPUs (AMD EPYC), summing to 2.5 h.", "BoltzTraP2, band interpolation and Boltzmann transport, 4 runs (20 atoms, 24 bands): from 5 s (100 irreducible k-points) to 28 s (2,114 irreducible k-points) on 4 vCPUs (AMD EPYC), summing to 45 s.", "BoltzTraP2, band interpolation and Boltzmann transport, 2 runs (20 atoms, 24 bands): 1.7 min (6,211 irreducible k-points) and 11 min (13,531 irreducible k-points) on 32 vCPUs.", "Together these used 46 vCPU-hours."]}}